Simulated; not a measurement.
{"formula": "CmZnSbO", "space_group": "P4/nmm", "property": "orbital make-up of the electronic states", "method": {"name": "r²SCAN, with Löwdin's projections of the states", "program": "our DFT code", "known_error": "In our tests on 61 crystals, our DFT code and VASP agreed within 0.05 eV on a centre and 1 point on a share nine times in ten, but another choice of orbitals often changes a share by 10 to 60% of itself, and typically moves a centre by 0.1 eV, or by 0.3 for an early metal's d and 0.7 for a metal's p."}, "notes": ["Our DFT code projects the states on free atoms' orbitals, made orthogonal by Löwdin's method, and our own script averages over energy, so counts and shares are approximate.", "A shell's centre is the mean energy of the middle 80% of its filled states, over all its element's atoms, and its marks are the means around their 10% and 90% points. Its count includes its share of the bonds, so a formally empty shell has one too.", "What a shell has below the lowest energy that is counted, as in the 2s bands of N, O and F, is left out, so its count can be short.", "In our tests against measurement (in arXiv:1505.05245 and arXiv:2007.11150), r²SCAN put the d states of Zn and Cd 1.6 to 3.2 eV too high.", "Energies are from the valence-band top, and states are counted down to −12 eV, or −17 for Zn 3d and Sb 5s. A shell may have gaps between its marks, so its centre is a mean and needn't be a level. Weight in a distant band can pull a mark far out, and the centre too.", "In reality the 5f states of Cm are much changed by spin–orbit coupling and by correlation, which are left out, so their figures are only a rough guide.", "The shares of the highest filled and the lowest empty state are means over any states that are degenerate with them. Those within 0.3 eV can differ, since a flatter band nearby can outweigh that state.", "The d shell of Cm is wide enough to take in part of the neighbours' states, so its weight in the filled states can be too high.", "These states are calculated without spin–orbit coupling, which would split Sb 5p, and could mix or swap the make-up of the band edges.", "The remaining notes are on the crystal's structure and ground state.", "Nearly all the compounds of Cm from which the hull is built are copies of like elements' compounds, so a missing competing phase is likelier than usual.", "The ground state's two gaps alone don't show whether spin–orbit coupling has inverted the bands.", "With spin–orbit coupling a gap in r²SCAN is usually too narrow, unless the bands are inverted, so it needn't be nearer the real one than the gap without.", "r²SCAN can choose the wrong magnetic order, or give one to a crystal that really has none."], "caution": "Some of these results are doubtful; see the notes after them.", "values": {"filled_shells": {"Cm 6d": {"electrons_per_atom": 1.4, "centre_eV": -4.83, "lower_mark_eV": -8.1, "upper_mark_eV": -2.0}, "Cm 5f": {"electrons_per_atom": 7.1, "centre_eV": -3.48, "lower_mark_eV": -4.6, "upper_mark_eV": -2.9}, "Zn 3d": {"electrons_per_atom": 10.0, "centre_eV": -7.92, "lower_mark_eV": -8.2, "upper_mark_eV": -7.7}, "Sb 5s": {"electrons_per_atom": 1.7, "centre_eV": -9.66, "lower_mark_eV": -11.0, "upper_mark_eV": -5.1}, "Sb 5p": {"electrons_per_atom": 4.3, "centre_eV": -2.88, "lower_mark_eV": -5.9, "upper_mark_eV": -0.9}, "O 2p": {"electrons_per_atom": 4.8, "centre_eV": -4.94, "lower_mark_eV": -6.0, "upper_mark_eV": -2.9}}, "shares_within_0.3_eV_of_the_valence_band_top_percent": {"Sb 5p": 79, "Cm 6d": 9, "Cm 5f": 4, "O 2p": 3, "Zn 3d": 2, "the rest": 3}, "shares_within_0.3_eV_of_the_conduction_band_bottom_percent": {"Cm 5f": 11, "Cm 6d": 8, "Sb 5p": 3, "Zn 3d": 1, "O 2p": 1, "the rest": 76}, "shares_of_the_highest_filled_state_percent": {"Sb 5p": 81, "Cm 6d": 8, "O 2p": 4, "Cm 5f": 3, "Zn 3d": 2, "the rest": 2}, "shares_of_the_lowest_empty_state_percent": {"Cm 6d": 9, "Cm 5f": 9, "Zn 3d": 1, "the rest": 81}}, "structure": {"origin_choice": 2, "cell": {"a": 4.129, "c": 9.503}, "sites": [["Cm", "2c", 0.25, 0.25, 0.3824], ["Zn", "2a", 0.75, 0.25, 0], ["Sb", "2c", 0.25, 0.25, 0.8161], ["O", "2b", 0.75, 0.25, 0.5]], "relaxed_in": "r²SCAN", "starting_structure": "a guess, made by putting other elements into another crystal's structure, with its cell estimated from like compounds, by learned potentials and a fit to DFT's volumes"}, "ground_state": {"method": "r²SCAN", "program": "our DFT code", "energy_above_hull_meV_per_atom": 0, "magnetic_order": "antiferromagnetic"}, "notes_on_the_results": {"notes": ["The rest of the states lies in shells that aren't named, such as most elements' outer s, or in no orbital, as between the atoms. At the conduction-band bottom it is so large that the named shells are a poor description. Most metals' empty p shells aren't projected on, so their neighbours' counts and shares take in part of that weight.", "The remaining notes are on the crystal's structure and ground state.", "In r²SCAN, a gap as narrow as this crystal's is often half the real one, or less."]}, "run_times": {"this_property": ["Our DFT code, r²SCAN single point with density of states (8 atoms, 147 k-points, 1,176-point k-mesh for the density of states, spin-polarised): 57 s on 16 vCPUs (Intel Xeon)."]}}